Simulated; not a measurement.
{"formula": "SrCeAg2F8", "space_group": "Pmmm", "property": "Bader charges", "method": {"name": "r²SCAN, with Bader's analysis of the density", "program": "our DFT code", "known_error": "In our tests on over 100 crystals, our DFT code's and VASP's mean charges of an element differed by 0.01 e in the median, and by about 0.3 e at most, in perchlorates, where our DFT code's match a calculation with all the electrons."}, "notes": ["Sites are numbered by element in the order of the structure's list, and are given only where an element's atoms differ by 0.05 e or more.", "A Bader charge is not an oxidation state: in a salt it's usually smaller, and in an alloy it also counts how the atoms share the space.", "Our own script averages the atoms' charges, and gives any maximum of the density on a bond between two like atoms of a non-metal or metalloid to those atoms.", "The remaining notes are on the crystal's structure and ground state.", "r²SCAN puts Cu's and Ag's filled d levels too high, so such a compound's gap is typically 1 to 2 eV too narrow, and can close."], "values": {"mean_charges_e": {"Ag": 0.85, "Sr": 1.73, "Ce": 2.63, "F": -0.76}, "charges_of_unlike_sites_e": {"F1": -0.81, "F2": -0.74, "F3": -0.74}, "mean_basin_volumes_Å3": {"Ag": 19.1, "Sr": 16.5, "Ce": 15.1, "F": 14.2}}, "structure": {"cell": {"a": 3.988, "b": 5.766, "c": 8.021}, "sites": [["Ag", "2q", 0, 0, 0.2347], ["Sr", "1f", 0.5, 0.5, 0], ["Ce", "1h", 0.5, 0.5, 0.5], ["F", "2m", 0, 0.2568, 0], ["F", "2n", 0, 0.2822, 0.5], ["F", "4v", 0.5, 0.2716, 0.2768]], "relaxed_in": "r²SCAN", "starting_structure": "a calculated one from the Alexandria database"}, "ground_state": {"method": "r²SCAN", "program": "our DFT code", "energy_above_hull_meV_per_atom": 25, "magnetic_order": "none"}, "run_times": {"this_property": ["Our DFT code, r²SCAN single point with Bader charges (12 atoms, 210 k-points): 62 s on 4 vCPUs (Intel Xeon)."]}}